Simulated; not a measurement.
{"material": "amorphous SiO₂/largely crystalline HfO₂ with an oxide layer of 50% Mg and 50% Sc, at 10.9×10¹⁴ cations/cm²", "family": "thinner and thicker dipole layers between amorphous silica and largely crystalline hafnia", "design": {"dopant": "Sc", "codopant": "Mg", "share": 50, "cations": 12}, "added_cations_1e14_per_cm2": {"Mg": 5.44, "Sc": 5.44}, "method": "Learned potentials made this structure. NEP89 quenched the two films, and PET-MAD relaxed them, and then, with every mass set to 25 u, melted the middle of the stack at 5000 K, held it at 3200 K for 4.5 ps, cooled it to 1400 K in 9 ps and then to 100 K, and relaxed it. r²SCAN at 500 eV (PAW, Γ point, dipole correction) then relaxed it for up to 12 steps, towards 0.12 eV/Å. Atoms tagged 0 stayed where the potentials put them, and those tagged 2 moved as one body. The undoped stacks' and crystalline oxides' values were calculated beforehand in the DFT code, with the same PAW files. A threshold shift is the vacuum step of a blank, which is the same stack with a layer of HfO₂, less this stack's. The blank's layer has as many cations as this one. What HSE06 adds to the blank is taken from a blank with eight. No cell was tested for whether bonds still join the silica to the hafnia.", "check_against_measurements": "At this dose the method failed its check. With La, Al and Y, mean shifts from the blank were 0.37 V off, where predicting no shift gives 0.29, though the three came out in the measured order. From the stack with no layer, which wasn't the check's zero, they were 0.20 V off. The measured values were interpolated or scaled from other doses, and the other elements and quantities are unchecked at this one. Measured with Mg alone, in other stacks: −0.2 V (Ritzenthaler et al., ICICDT 2015) and −0.5 V (Sato et al., VLSI Symposium 2008), both at unknown doses. Measured with Sc alone, in other stacks: −0.05 V for a whole film of its oxide, with fixed charge taken out (Adachi et al., ECS Transactions 11(4), 157, 2007).", "limits": "There is no silicon channel, gate metal or fixed charge, and the layer was put at the interface by hand. The potentials have no explicit long-range electrostatics. PET-MAD's energies favour large dipoles more than r²SCAN's do, so it probably exaggerates differences between layers. The slab's free faces can set its gap. The melt's height is fixed by an assumed volume for each oxide, which the added thickness mostly repeats.", "note": "This is one small glass. Its step scatters from glass to glass by 0.6 to 1.2 V, depending on the layer, so only the mean of many is a prediction. A state's shares are as the DFT code divides it among the atoms, and another division would give other shares.", "zero_of_the_shifts": "The blank only adds HfO₂ to HfO₂, which should shift nothing, yet its vacuum step lies 0.41 ± 0.05 V from that of the stack with no layer, for an unknown cause. So the zero of these shifts is unsure by about that much, and those from the blank were mostly more negative than the measured ones.", "threshold_shift_of_all_cells_V": {"mean": -0.558, "standard_error": 0.078, "cells": 127, "mean_from_the_stack_with_no_layer": -0.146}, "r2SCAN": {"vacuum_step_hafnia_less_silica_eV": -1.388, "slab_gap_eV": 4.025, "highest_filled_state_shares": {"Si": 0.01, "O": 0.95, "Hf": 0.01, "Mg": 0.01, "Sc": 0.02}, "lowest_empty_state_shares": {"Si": 0.0, "O": 0.39, "Hf": 0.6, "Mg": 0.0, "Sc": 0.0}, "threshold_shift_V": -0.235, "largest_force_left_eV_per_angstrom": 0.083, "dopants": {"Mg": {"effective_coordination_number": 4.46, "oxygen_bond_angstrom": 2.029, "share_of_its_oxygens_on_Si": 0.57, "share_of_its_oxygens_on_Hf": 0.48}, "Sc": {"effective_coordination_number": 4.88, "oxygen_bond_angstrom": 2.059, "share_of_its_oxygens_on_Si": 0.59, "share_of_its_oxygens_on_Hf": 0.41}}, "Si_O_Si_bridges": 39, "oxygens_on_one_Si": 18, "O_O_bonds": 0}, "structure_from_the_learned_potentials": {"cell_angstrom": [10.5, 10.5, 29.0], "elements": "Si Si O O O O Si Si O Si Si Si O O Si O O O O O Si Si Si O Si Si O O Si Si O Si O O O O O Si Si O O O O O O O O O O O Si O Si O O O Si O O O Si O O O O O O O O Si Si O O O O O Hf Hf Hf O O O Hf O O O O O Hf O Hf O Hf O O O O Hf O O Hf O Hf Hf Hf O O Hf Hf O Hf O O O O O Hf O O O O O Hf Hf Hf O Hf O Hf O O O O O O Hf O O O O O Hf O Hf Mg Mg O Sc Mg Mg O O O Sc O Sc Sc O O O Sc O Mg O O O Sc O Mg O O", "tags": "111011101000100000101010100111110001000011100110010010100101111001100101112111111212122221212121122212221112112222121112212121122211112222221121111111111111111111111111111", "positions_angstrom": [[5.274, 2.464, 14.241], [8.089, 1.108, 9.171], [2.16, 5.753, 9.512], [2.651, 1.291, 7.161], [5.184, 0.891, 14.711], [2.048, 0.282, 13.509], [4.735, 8.432, 12.223], [8.625, 1.405, 6.052], [5.315, 6.963, 11.818], [2.862, 2.906, 7.092], [1.826, 6.92, 8.445], [10.411, 3.842, 6.002], [3.816, 8.828, 10.95], [6.499, 3.457, 7.325], [7.624, 4.631, 7.369], [4.256, 3.054, 6.17], [7.015, 5.874, 6.546], [8.949, 10.359, 5.629], [3.672, 8.21, 13.508], [7.37, 8.236, 5.504], [1.618, 0.853, 12.053], [3.783, 0.12, 7.199], [3.516, 4.842, 9.604], [3.461, 9.398, 6.168], [6.039, 6.402, 10.478], [7.291, 8.768, 8.71], [8.755, 1.414, 7.695], [8.467, 6.556, 13.399], [9.59, 7.72, 13.63], [7.792, 4.002, 10.28], [0.116, 1.427, 12.36], [4.128, 7.829, 15.099], [2.096, 7.242, 5.299], [6.136, 8.044, 7.82], [7.091, 1.838, 5.566], [1.673, 4.216, 13.038], [9.135, 4.276, 6.915], [0.604, 6.722, 5.786], [6.324, 7.329, 6.356], [3.176, 3.6, 8.55], [3.943, 3.053, 13.519], [2.457, 2.15, 11.584], [7.386, 2.499, 9.76], [7.843, 4.937, 8.933], [9.776, 2.42, 5.42], [7.061, 7.645, 9.977], [1.7, 8.331, 9.249], [1.421, 3.504, 6.585], [3.222, 7.095, 7.622], [8.903, 3.899, 11.444], [3.409, 7.758, 6.143], [8.639, 8.682, 7.751], [6.376, 4.069, 16.219], [4.869, 7.239, 5.635], [5.914, 9.421, 12.638], [10.0, 7.893, 5.521], [8.78, 8.806, 6.102], [1.798, 10.382, 10.758], [7.026, 10.352, 8.958], [4.903, 5.745, 9.443], [2.956, 3.479, 12.324], [5.724, 8.001, 15.148], [3.627, 4.345, 11.145], [5.224, 0.85, 6.974], [3.758, 9.966, 8.66], [9.67, 8.848, 12.494], [3.368, 6.433, 15.398], [0.204, 5.249, 5.165], [0.657, 6.54, 7.403], [2.769, 9.41, 9.872], [5.748, 2.313, 6.453], [9.062, 0.564, 10.29], [2.792, 1.829, 16.533], [6.226, 2.588, 20.077], [7.949, 2.466, 23.829], [6.536, 5.128, 15.011], [7.708, 6.065, 18.418], [4.838, 4.244, 19.563], [5.009, 7.594, 19.69], [1.107, 0.682, 18.269], [5.991, 9.484, 20.067], [2.699, 5.97, 23.823], [10.15, 7.859, 19.705], [10.39, 2.468, 23.772], [8.469, 5.873, 16.544], [7.951, 5.964, 23.824], [2.692, 9.469, 23.827], [10.344, 7.721, 21.815], [9.095, 7.718, 23.402], [1.013, 9.394, 20.131], [6.508, 9.465, 22.302], [8.834, 7.902, 18.075], [9.096, 0.715, 23.404], [10.29, 2.034, 15.826], [7.621, 4.212, 22.012], [6.276, 5.897, 20.096], [9.083, 6.06, 19.893], [3.842, 0.717, 23.402], [5.094, 0.716, 21.817], [7.624, 0.713, 22.016], [2.115, 9.462, 17.634], [5.095, 7.715, 21.815], [3.842, 7.718, 23.399], [3.845, 4.218, 23.404], [10.188, 0.66, 19.704], [6.052, 4.611, 17.776], [9.017, 2.333, 20.001], [1.259, 5.97, 22.296], [7.472, 9.509, 18.33], [6.325, 7.681, 18.195], [6.509, 5.964, 22.301], [7.622, 7.717, 22.014], [5.094, 4.216, 21.819], [10.346, 0.717, 21.816], [3.728, 2.47, 19.632], [10.391, 5.97, 23.769], [2.324, 6.109, 18.541], [0.92, 7.681, 17.94], [1.031, 2.49, 20.177], [2.372, 7.721, 22.008], [2.374, 0.72, 22.01], [3.378, 7.875, 18.504], [6.508, 2.463, 22.302], [9.629, 3.92, 16.21], [1.256, 9.47, 22.297], [7.414, 9.816, 16.373], [4.956, 0.849, 19.702], [10.386, 9.47, 23.771], [1.259, 2.469, 22.299], [2.697, 2.469, 23.828], [7.657, 3.056, 16.395], [1.073, 5.951, 20.077], [0.563, 5.473, 16.008], [0.715, 7.342, 13.893], [5.133, 9.465, 23.77], [9.096, 4.214, 23.399], [5.139, 2.465, 23.776], [5.141, 5.969, 23.775], [7.944, 9.466, 23.835], [2.373, 4.219, 22.012], [3.261, 4.378, 18.122], [10.072, 4.097, 19.752], [10.345, 4.215, 21.814], [2.145, 2.527, 18.278], [4.608, 1.084, 16.637], [1.823, 9.032, 14.313], [5.15, 3.073, 15.807], [7.672, 2.332, 18.481], [10.347, 3.368, 12.645], [10.02, 7.19, 16.523], [8.855, 0.651, 18.016], [3.719, 0.033, 18.361], [6.563, 2.9, 13.422], [7.682, 4.584, 13.24], [8.898, 9.508, 19.956], [9.271, 0.15, 15.864], [1.725, 5.712, 14.511], [8.615, 4.15, 18.356], [6.162, 0.894, 18.098], [9.349, 4.033, 14.206], [6.557, 9.94, 14.481], [6.756, 5.026, 11.125], [1.49, 1.198, 15.27], [9.099, 8.265, 15.112], [3.265, 8.997, 15.903], [0.814, 9.861, 15.94], [9.039, 0.149, 12.202], [0.632, 3.876, 18.014], [7.399, 6.909, 15.176], [3.776, 5.936, 19.997], [8.302, 0.338, 14.073]]}, "structure_after_r2SCAN": {"cell_angstrom": [10.5, 10.5, 29.0], "elements": "Si Si O O O O Si Si O Si Si Si O O Si O O O O O Si Si Si O Si Si O O Si Si O Si O O O O O Si Si O O O O O O O O O O O Si O Si O O O Si O O O Si O O O O O O O O Si Si O O O O O Hf Hf Hf O O O Hf O O O O O Hf O Hf O Hf O O O O Hf O O Hf O Hf Hf Hf O O Hf Hf O Hf O O O O O Hf O O O O O Hf Hf Hf O Hf O Hf O O O O O O Hf O O O O O Hf O Hf Mg Mg O Sc Mg Mg O O O Sc O Sc Sc O O O Sc O Mg O O O Sc O Mg O O", "tags": "111011101000100000101010100111110001000011100110010010100101111001100101112111111212122221212121122212221112112222121112212121122211112222221121111111111111111111111111111", "positions_angstrom": [[5.583, 2.486, 14.02], [8.093, 1.098, 9.151], [2.239, 5.772, 9.509], [2.651, 1.291, 7.161], [5.48, 0.904, 14.412], [2.32, 0.262, 13.306], [4.724, 8.302, 12.128], [8.625, 1.405, 6.052], [5.318, 6.865, 11.689], [2.862, 2.906, 7.092], [1.826, 6.92, 8.445], [10.411, 3.842, 6.002], [3.687, 8.702, 10.95], [6.499, 3.457, 7.325], [7.624, 4.631, 7.369], [4.256, 3.054, 6.17], [7.015, 5.874, 6.546], [8.949, 10.359, 5.629], [3.76, 7.946, 13.483], [7.37, 8.236, 5.504], [1.896, 0.925, 11.902], [3.783, 0.12, 7.199], [3.614, 4.874, 9.518], [3.461, 9.398, 6.168], [6.124, 6.346, 10.386], [7.291, 8.768, 8.71], [8.755, 1.414, 7.695], [8.705, 6.636, 13.119], [9.874, 7.736, 13.385], [7.857, 3.97, 10.242], [0.429, 1.57, 12.196], [4.379, 7.881, 15.083], [2.096, 7.242, 5.299], [6.136, 8.044, 7.82], [7.091, 1.838, 5.566], [1.95, 4.241, 12.89], [9.135, 4.276, 6.915], [0.604, 6.722, 5.786], [6.324, 7.329, 6.356], [3.176, 3.6, 8.55], [4.236, 3.15, 13.395], [2.84, 2.141, 11.448], [7.406, 2.474, 9.763], [7.843, 4.937, 8.933], [9.776, 2.42, 5.42], [7.129, 7.621, 9.946], [1.652, 8.339, 9.207], [1.421, 3.504, 6.585], [3.222, 7.095, 7.622], [9.086, 3.921, 11.269], [3.409, 7.758, 6.143], [8.639, 8.682, 7.751], [6.719, 4.076, 15.944], [4.869, 7.239, 5.635], [5.862, 9.342, 12.473], [10.0, 7.893, 5.521], [8.78, 8.806, 6.102], [1.849, 10.464, 10.603], [7.026, 10.352, 8.958], [5.022, 5.729, 9.288], [3.236, 3.498, 12.201], [5.968, 7.996, 14.949], [3.853, 4.403, 11.039], [5.224, 0.85, 6.974], [3.758, 9.966, 8.66], [10.108, 8.856, 12.266], [3.581, 6.573, 15.664], [0.204, 5.249, 5.165], [0.657, 6.54, 7.403], [2.757, 9.379, 9.821], [5.748, 2.313, 6.453], [9.167, 0.554, 10.163], [3.144, 1.825, 16.201], [6.666, 2.609, 19.719], [8.414, 2.492, 23.439], [6.811, 5.188, 14.782], [8.123, 6.078, 18.096], [5.236, 4.277, 19.217], [5.422, 7.626, 19.322], [1.402, 0.766, 17.893], [6.422, 9.517, 19.681], [3.164, 5.996, 23.433], [10.584, 7.844, 19.319], [10.855, 2.495, 23.382], [8.863, 5.894, 16.206], [8.416, 5.99, 23.434], [3.157, 9.496, 23.436], [10.809, 7.747, 21.425], [9.56, 7.744, 23.012], [1.477, 9.409, 19.67], [6.973, 9.492, 21.912], [9.221, 7.918, 17.734], [9.561, 0.741, 23.014], [10.542, 2.01, 15.443], [8.086, 4.238, 21.622], [6.712, 5.938, 19.752], [9.514, 6.074, 19.55], [4.307, 0.743, 23.012], [5.559, 0.742, 21.427], [8.089, 0.739, 21.626], [2.403, 9.535, 17.44], [5.56, 7.741, 21.425], [4.307, 7.744, 23.009], [4.31, 4.244, 23.013], [10.535, 0.689, 19.339], [6.452, 4.631, 17.49], [9.427, 2.363, 19.629], [1.724, 5.996, 21.906], [7.848, 9.504, 17.997], [6.712, 7.673, 17.813], [6.974, 5.99, 21.911], [8.088, 7.743, 21.624], [5.559, 4.242, 21.429], [10.811, 0.743, 21.426], [4.154, 2.534, 19.362], [10.856, 5.996, 23.379], [2.801, 6.187, 18.028], [1.303, 7.689, 17.556], [1.466, 2.522, 19.826], [2.837, 7.747, 21.618], [2.839, 0.746, 21.62], [3.77, 8.001, 18.221], [6.973, 2.489, 21.912], [9.999, 3.919, 15.932], [1.721, 9.496, 21.906], [7.675, 9.822, 16.049], [5.358, 0.905, 19.356], [10.852, 9.496, 23.381], [1.724, 2.495, 21.908], [3.162, 2.496, 23.438], [8.015, 3.086, 16.078], [1.525, 5.959, 19.614], [0.99, 5.448, 15.778], [0.958, 7.298, 13.779], [5.598, 9.492, 23.379], [9.561, 4.24, 23.009], [5.604, 2.492, 23.386], [5.606, 5.996, 23.385], [8.409, 9.492, 23.444], [2.838, 4.245, 21.622], [3.647, 4.368, 17.771], [10.524, 4.121, 19.366], [10.81, 4.241, 21.423], [2.588, 2.53, 17.969], [4.901, 0.965, 16.32], [2.048, 9.029, 14.108], [5.506, 3.061, 15.589], [8.038, 2.353, 18.13], [10.607, 3.486, 12.431], [10.403, 7.224, 16.149], [9.182, 0.642, 17.666], [3.991, 0.165, 18.133], [6.858, 2.936, 13.195], [7.945, 4.648, 13.066], [9.329, 9.509, 19.617], [9.538, 0.145, 15.535], [2.142, 5.771, 14.333], [9.021, 4.177, 18.014], [6.497, 0.931, 17.728], [9.655, 4.162, 13.964], [6.786, 9.913, 14.166], [6.841, 4.999, 11.094], [1.768, 1.185, 15.052], [9.357, 8.329, 14.832], [3.647, 9.208, 15.714], [1.078, 9.844, 15.692], [9.469, 0.172, 12.016], [0.986, 3.734, 17.613], [7.692, 6.97, 14.961], [4.208, 5.984, 19.549], [8.523, 0.302, 13.737]]}, "run_times": ["melt and quench of 2 cells with the learned potential PET-MAD, 64 runs (171 atoms): 2,186 to 6,576 s each on 4 vCPUs (AMD EPYC, Intel Xeon).", "r²SCAN relaxation, 127 runs (171 atoms): 106 to 808 s each on 16 vCPUs (AMD EPYC, Intel Xeon).", "HSE06 single point, 4 runs (171 atoms): 643 to 748 s each on 16 vCPUs (AMD EPYC)."]}